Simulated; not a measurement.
{"formula": "Gd2Zr2O7", "space_group": "Fd-3m", "property": "surface energy and band edges", "of": {"face": "(1 1 0)", "terminations": ["2 O, with GdZr at 0.28 Å beneath it as cut", "GdZrO3, with 2 O at 1.59 Å beneath it as cut"]}, "method": {"name": "r²SCAN on a slab", "program": "dft"}, "notes": ["The cut breaks 10.1 Gd–O (2.29 to 2.54 Å) and 7.6 Zr–O (2.09 Å) bonds per nm², for the two new faces together.", "The slab's two sides differ, so its energy and stress are their means, and any pair of numbers is in the order of the terminations.", "The slab is bare and stoichiometric. A learned potential (PET-OMat, with Tb for Gd) chose its cut.", "The remaining notes are on the crystal's structure and ground state.", "The gap in r²SCAN is typically 20 to 30% too narrow, by our tests.", "r²SCAN can choose the wrong magnetic order, or give one to a crystal that really has none."], "caution": "Some of these results are doubtful; see the notes after them.", "structure": {"origin_choice": 2, "cell": {"a": 10.572}, "sites": [["Gd", "16c", 0, 0, 0], ["Zr", "16d", 0.5, 0.5, 0.5], ["O", "8a", 0.125, 0.125, 0.125], ["O", "48f", 0.4122, 0.125, 0.125]], "relaxed_in": "r²SCAN", "starting_structure": "a calculated one from the Materials Project", "slab": {"atoms": 110, "thickness_A": 18.7, "surface_cell": {"a": 7.48, "b": 10.57, "gamma": 90.0}}}, "values": {"mean_surface_energy_J_per_m2": null, "ionisation_energy_eV": null, "electron_affinity_eV": null}, "ground_state": {"method": "r²SCAN", "program": "dft", "energy_above_hull_meV_per_atom": 19, "magnetic_order": "antiferromagnetic"}, "notes_on_the_results": {"notes": ["As cut, the slab has an electric field inside, from a polar cut or from charge that passes between its sides, and it wasn't relaxed. Another termination of this face needn't have one. Such a field tilts a slab's levels, and makes its energy depend on its thickness. So its figures are unreliable, and none is given as a value.", "The remaining notes are on the crystal's structure and ground state.", "Learned potentials relaxed some other structures of this formula and put them higher, and DFT didn't calculate them, so one may still be lower."], "on_the_method": {"known_error": "None applies, since it gives no value."}}, "run_times": {"this_property": ["The learned potential PET-OMat, first guess at the structure, which DFT may not use (22 atoms): 6 s on 4 vCPUs (Intel Xeon).", "The learned potential PET-OMat, screening and relaxations of candidate slabs, 6 runs: from 16 s (at most 96 atoms) to 4.7 min (at most 200 atoms, 4 faces) on 16 vCPUs, summing to 16 min.", "r²SCAN single point, 16 runs (spin-polarised): from 23 s (22 atoms, 90 k-points) to 29 min (176 atoms, 9 k-points, cell with vacuum) on 16 vCPUs (AMD EPYC), summing to 1.9 h.", "r²SCAN single point, 6 runs (spin-polarised, cell with vacuum): from 15 min (110 atoms, 48 k-points) to 1.7 h (176 atoms, 32 k-points) on 32 vCPUs, summing to 4.7 h.", "r²SCAN single point (22 atoms, 36 k-points, spin-polarised): 27 s on 4 vCPUs (AMD EPYC).", "r²SCAN single point, 2 runs (spin-polarised): 48 s (44 atoms, 24 k-points) and 56 s (22 atoms, 704 k-points) on 16 vCPUs.", "r²SCAN single point, 2 runs (spin-polarised): 5 s (44 atoms, 72 k-points) and 5 s (66 atoms, 6 k-points, cell with vacuum) on one H100 GPU.", "r²SCAN single point, 2 runs (22 atoms, spin-polarised): 26 s (42 k-points) and 88 s (72 k-points) on 4 vCPUs.", "r²SCAN relaxation in a fixed cell, 5 runs (spin-polarised, cell with vacuum): from 3.1 min (110 atoms, 3 k-points, 8 steps) to 12 min (176 atoms, 3 k-points, 15 steps) on 16 vCPUs (AMD EPYC), summing to 39 min.", "r²SCAN relaxation in a fixed cell (132 atoms, 15 k-points, spin-polarised, cell with vacuum, 6 steps): 12 min on 32 vCPUs (AMD EPYC).", "r²SCAN single point with band energies (132 atoms, 40 k-points, bands at 17 k-points, spin-polarised, cell with vacuum): 32 min on 32 vCPUs (Intel Xeon).", "r²SCAN single point with band energies, 2 runs (22 atoms, bands at 1 k-point, spin-polarised): 14 s (16 k-points) and 17 s (3×3×3 k-mesh) on 4 vCPUs (AMD EPYC).", "r²SCAN single point with band energies, 2 runs (6 k-points, spin-polarised, cell with vacuum): 5.7 min (110 atoms, bands at 17 k-points) and 25 min (176 atoms, bands at 11 k-points) on 16 vCPUs.", "HSE06 single point (22 atoms, 16 k-points, spin-polarised): 21 s on 16 vCPUs (AMD EPYC).", "HSE06 single point (88 atoms, 6 k-points, spin-polarised, cell with vacuum): 9.4 min on 32 vCPUs (AMD EPYC).", "r²SCAN relaxation in a fixed cell (66 atoms, 6 k-points, spin-polarised, cell with vacuum, 7 steps): 8 s on one H100 GPU.", "Together these used 233 vCPU-hours and 17 s of an H100.", "These runs were for 8 cuts of its faces together."]}}